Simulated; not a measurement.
{"formula": "CsTa3O6(SeO3)2", "space_group": "P-3m1", "property": "lattice thermal conductivity", "of": {"temperature_K": 300}, "method": {"name": "harmonic phonons by finite displacements in r²SCAN", "program": "Our DFT code for the forces and phonopy 4.13 for the interpolation, with our own scripts for the force constants and sums", "known_error": "In our tests of r²SCAN, 11 of 136 crystals with a measured structure had an imaginary mode, and in 7 crystals whose lowest mode was at 20i to 73i cm⁻¹, VASP's lay within 9 cm⁻¹ of it."}, "notes": ["The values leave out spin–orbit coupling.", "The remaining notes are on the crystal's structure and ground state.", "In a wide-gap oxide of Ti, V, Nb, Ta, Mo or W, the gap in r²SCAN is typically 0 to 15% below the measured edge of absorption, by our tests."], "caution": "Some of these results are doubtful; see the notes after them.", "structure": {"cell": {"a": 5.549, "c": 10.662}, "sites": [["Cs", "1a", 0, 0, 0], ["Ta", "1b", 0, 0, 0.5], ["Ta", "2d", "1/3", "2/3", 0.3016], ["Se", "2d", "1/3", "2/3", 0.7501], ["O", "6i", 0.1658, 0.8342, 0.3918], ["O", "6i", 0.4925, 0.5075, 0.8233]], "relaxed_in": "r²SCAN", "starting_structure": "a measured one from the Crystallography Open Database"}, "values": {"conductivity_W_per_m_K": null}, "ground_state": {"method": "r²SCAN", "program": "our DFT code", "energy_above_hull_meV_per_atom": 0, "magnetic_order": "none"}, "notes_on_the_results": {"notes": ["No conductivity was calculated, since the Boltzmann equation needs every phonon to be real.", "There are imaginary modes at 2 of the 4 wavevectors that were calculated. The lowest calculated mode is 20i cm⁻¹ at A. It has 100% of its kinetic energy on O, and moves the atoms mostly perpendicular to c. O moves furthest. So the crystal would probably distort at 0 K, unless zero-point motion prevents it. Heat can make such a structure stable, which harmonic phonons can't show."]}, "run_times": {"this_property": ["Our DFT code, r²SCAN single point (18 atoms, 72 k-points): 16 s on 4 vCPUs (AMD EPYC).", "Our DFT code, r²SCAN single point, 57 runs: from 11 s (18 atoms, 72 k-points) to 37 s (36 atoms, 36 k-points) on 16 vCPUs (AMD EPYC), summing to 23 min.", "Our DFT code, r²SCAN DFPT permittivity and Born charges with their ground state (18 atoms, 48 k-points, further k-points of its own for the field's response): 12 s on 16 vCPUs (AMD EPYC).", "phonopy, phonon spectrum and thermal properties from given force constants (18 atoms): 5 s on 4 vCPUs (AMD EPYC).", "phonopy, phonon density of states from given force constants (18 atoms): 3 s on 4 vCPUs (AMD EPYC).", "Together these used 6.2 vCPU-hours."]}}